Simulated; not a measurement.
{"property": "XPS core-level shifts at a defect", "host": "hexagonal La₂O₃", "formula": "La2O3", "space_group": "P-3m1", "defect": "Al on a site of La next to F on a site of O", "symbol": "Al_La–F_O(+1)", "charge": 1, "series": ["Core-level shifts of Al in hexagonal La₂O₃", "Core-level shifts of F in hexagonal La₂O₃", "Core-level shifts of the host's atoms around a guest on a site of La next to F on a site of O in hexagonal La₂O₃"], "method": "Every value is calculated by DFT, and not measured, in the plane-wave PAW program VASP 6.6.1. The cell has 120 sites, on a lattice from r²SCAN in our DFT code, with one mean-value k-point, a cutoff of 410 eV and the PAW files Al_GW, F, La and O. The start is the lowest state of this charge in an earlier search of many sites, shapes and spins, in r²SCAN and HSE06. Its relaxation is in the meta-GGA r²SCAN, as a closed shell. That state's bonds, charges and core levels are used to choose at most three atoms, within 5.5 Å of the defect. On that structure, r²SCAN, the screened hybrid HSE06 and the GGA PBEsol give each one's binding energy as the difference of two total energies (ΔSCF), without and with a whole core hole. Its electron leaves the cell, the valence electrons relax, and the atoms and the other core electrons are held. The hole has no spin, and there is no spin–orbit coupling. Such an energy holds a constant of the PAW file, so only its shift is given, from a reference in the same supercell. Our own code aligns each cell with the perfect one by its far atoms' core levels, and takes out the potential of a charged defect's images, as Kumagai and Oba's point charges (Phys. Rev. B 89, 195205) in the crystal's calculated static permittivity. Bader charges are from critic2, with the smooth valence density summed in the whole density's basins, so they can differ from all-electron ones. The warm-ups start from neutral atoms' density, which in a charged cell draws a harmless warning from VASP's mixer (BRMIX).", "definitions": "A positive shift is to a higher binding energy. It's that between two peaks of one sample, with one Fermi level, in the limit of few defects. A defect that moves the Fermi level also moves all the peaks together, which isn't counted. A charged defect's own potential is counted, with no screening by free carriers or by a nearby defect of the other sign. The initial-state part is from the Kohn–Sham core level in the ground state, and the screening part is the rest, which is negative where the electrons screen the hole better than at the reference. The final state is the one that an SCF with a closed shell reached, and there are no satellites, widths or intensities. Few atoms lie beside a dilute defect, so a shift doesn't show that its peak could be seen. A small v is a vacancy.", "lab_check": "This method missed its lab check, whose mark was a mean miss of 25%. On 36 shifts of a host's atom with one or two known bonds changed, r²SCAN's mean miss was 0.63 eV, or 56% of the measured shifts' mean size (59% in HSE06 and 52% in PBEsol). Of the 34 that were measured at 0.3 eV or more, it gave 33 the right sign and 1 almost no shift, but it gave the smaller shift of Si–H in silicon the wrong sign. All are lines of O, C, Si, Ge or As, so no metal's line was checked, and none was measured at a lone defect in a bulk crystal. They are of the same bond at a surface, at an interface or in a film, where its strain, screening and charge differ. Our shift was too large in 13 of the 14 where our defect was charged (mostly O–H), and too small in 15 of the 22 where it was neutral. On 6 shifts between two forms of a guest, mostly in heavily doped or implanted samples, r²SCAN's mean miss was 2.55 eV (89%), with every sign right. Most of that miss is from two shifts in SiO₂ between forms of opposite charge, which it made about 2.5 times too large.", "known_error": "In our tests in r²SCAN, a cell about twice as large moved 35 shifts at 16 charged defects by a mean 0.02 eV (1.5% of their mean size) and at most 0.08, and 12 shifts at 6 neutral ones by a mean 0.04 eV (6%) and at most 0.15, at a deep defect in silicon. A cutoff of 600 eV with harder PAW files for the light elements moved 20 shifts by a mean 0.01 eV (0.7%). Like atoms' core levels in the perfect cells differ by up to 0.04 eV, and mostly by under 0.01, so a shift of under 0.1 eV means little. Searching 61 defects again, with three times the random moves, found a lower state at 7 of their 183 stable charges (4%).", "notes": ["In our tests on a few gas molecules, the frozen core of this PAW file for Al put two Al 2p shifts a mean 0.15 eV (12%) off all-electron ΔSCF's in PySCF."], "lines": [{"line": "Al 2p", "atom": "Al1", "which": "the defect's own Al", "neighbours_in_r²SCAN": "4 O at 1.80 to 1.81 Å", "Bader_charge_in_r²SCAN_e": 2.45, "against": "the line of Al_La(0) in the same crystal", "shift_eV": {"r²SCAN": 0.08, "HSE06": 0.09, "PBEsol": 0.08}, "agreement_between_methods": "The three methods agree that it's within 0.1 eV of zero. They span 0.01 eV.", "parts_in_r²SCAN_eV": {"initial_state": 0.08, "screening": 0.0}, "alignment_and_images_included_in_r²SCAN_eV": 0.12, "reference_sites_in_r²SCAN": [{"neighbours": "4 O at 1.79 to 1.82 Å", "Bader_charge_e": 2.45}]}, {"line": "F 1s", "atom": "F2", "which": "the defect's own F", "neighbours_in_r²SCAN": "5 La at 2.56 to 2.88 Å and 6 O at 2.95 to 3.21 Å", "Bader_charge_in_r²SCAN_e": -0.85, "against": "the line of F_O(+1) in the same crystal", "shift_eV": {"r²SCAN": -0.35, "HSE06": -0.35, "PBEsol": -0.31}, "agreement_between_methods": "The three methods agree on the sign. They span 0.04 eV, or 12% of their mean size.", "parts_in_r²SCAN_eV": {"initial_state": -0.39, "screening": 0.04}, "alignment_and_images_included_in_r²SCAN_eV": -0.15, "reference_sites_in_r²SCAN": [{"neighbours": "6 La at 2.81 to 2.82 Å and 6 O at 3.08 Å", "Bader_charge_e": -0.86}]}, {"line": "O 1s", "atom": "O4", "which": "the O whose bonds the defect changes most, or one of several such, which is on or near a site of its own, 1.8 Å from the nearest part of the defect", "neighbours_in_r²SCAN": "1 Al at 1.80 Å and 3 La at 2.53 to 2.69 Å", "Bader_charge_in_r²SCAN_e": -1.53, "against": "the line of O on the same kind of site in the perfect crystal", "shift_eV": {"r²SCAN": 0.51, "HSE06": 0.52, "PBEsol": 0.43}, "shift_from_the_mean_line_of_all_its_sites_eV": {"r²SCAN": 0.64, "HSE06": 0.65, "PBEsol": 0.56}, "agreement_between_methods": "The three methods agree on the sign. They span 0.09 eV, or 18% of their mean size.", "parts_in_r²SCAN_eV": {"initial_state": 0.2, "screening": 0.31}, "alignment_and_images_included_in_r²SCAN_eV": -0.02, "reference_sites_in_r²SCAN": [{"share": 0.33, "neighbours": "6 La at 2.73 Å", "Bader_charge_e": -1.44, "shift_from_the_mean_eV": -0.26}, {"is_this_atom's": true, "share": 0.67, "neighbours": "4 La at 2.37 to 2.45 Å", "Bader_charge_e": -1.36, "shift_from_the_mean_eV": 0.13}]}], "structure_in_r²SCAN": {"shape": "One Al lies 0.86 Å from a 7-fold site of La, with 4 O at 1.80 to 1.81 Å. One F lies on a 6-fold site of O, with 5 La at 2.56 to 2.88 Å and 6 O at 2.95 to 3.21 Å. Those two atoms are 3.50 Å apart. The site of O that holds F is of kind 1 of 2, which has 6 La at 2.73 Å in the perfect crystal.", "largest_force_eV_per_Å": 0.03, "triplet_above_the_closed_shell_at_this_structure_and_k_point_eV": 4.29, "nearest_and_most_shifted_atoms": {"columns": "atom, x, y and z (Å from the defect's middle), Bader charge (e), and initial-state shift (eV; Al 2p, F 1s, La 3d and O 1s) from its own site in the perfect crystal, or for one of the defect's own atoms from its reference", "rows": ["Al1 0.001 -1.254 -1.220 +2.45 +0.08", "F2 0.000 1.254 1.220 -0.85 -0.39", "O3 -1.529 -0.347 -0.962 -1.52 +0.20", "O4 1.530 -0.347 -0.962 -1.53 +0.20", "O5 0.001 -3.035 -0.979 -1.52 +0.19", "O6 0.000 -1.258 -3.033 -1.49 +0.30", "La7 0.000 3.354 2.679 +2.11 +0.08", "La8 -1.965 2.087 -0.405 +2.12 +0.37", "La9 1.966 2.087 -0.405 +2.12 +0.37", "La10 -2.024 -0.220 2.638 +2.11 +0.17", "La11 2.025 -0.220 2.637 +2.11 +0.17", "O12 -1.932 2.089 3.283 -1.37 +0.04", "O13 1.933 2.088 3.282 -1.37 +0.04", "O14 0.001 3.248 -1.031 -1.36 +0.14", "O15 0.001 -1.240 3.239 -1.37 +0.09", "La16 -1.996 -0.118 -3.596 +2.09 +0.13", "O17 2.279 -2.545 1.275 -1.41 -0.22", "O18 -2.278 -2.545 1.275 -1.41 -0.22", "La19 3.819 -1.307 -0.353 +2.11 +0.22", "La20 -1.923 -4.569 -0.362 +2.11 +0.27", "La21 1.924 -4.569 -0.362 +2.11 +0.26"]}, "references": {"Al_La(0)": "One Al lies 0.88 Å from a 7-fold site of La, with 4 O at 1.79 to 1.82 Å.", "F_O(+1)": "One F lies on a 6-fold site of O, with 6 La at 2.81 to 2.82 Å and 6 O at 3.08 Å. The site of O that holds F is of kind 1 of 2, which has 6 La at 2.73 Å in the perfect crystal."}, "primitive_cell_Å": ["3.9352 0.0000 0.0000", "-1.9676 3.4080 0.0000", "0.0000 0.0000 6.1270"], "supercell_matrix": [[2, 4, 0], [2, -2, 0], [-1, -2, -2]], "nearest_image_Å": 13.6}, "run_times": ["r²SCAN relaxation in VASP, with core levels and a triplet's single point, 3 runs (120 atoms): 2,010 to 2,659 s each on 16 vCPUs (AMD EPYC).", "r²SCAN relaxation of the perfect cell in VASP, with core levels (120 atoms): 1,021 s on 16 vCPUs (AMD EPYC).", "r²SCAN single point in VASP, and its Bader charges in critic2, 4 runs (120 atoms): 481 to 1,923 s each on 16 vCPUs (AMD EPYC).", "r²SCAN single points without a core hole and with each, in VASP, from a semilocal warm-up, 4 runs (120 atoms): 1,868 to 3,445 s each on 16 vCPUs (AMD EPYC).", "HSE06 single point without a core hole, in VASP, from a semilocal warm-up, 4 runs (120 atoms): 1,098 to 1,659 s each on 16 vCPUs (AMD EPYC, Intel Xeon).", "HSE06 single point with a core hole, in VASP, from a semilocal warm-up, 7 runs (120 atoms): 1,027 to 2,611 s each on 16 vCPUs (AMD EPYC, Intel Xeon).", "PBEsol single points without a core hole and with each, in VASP, from a semilocal warm-up, 4 runs (120 atoms): 328 to 1,335 s each on 16 vCPUs (AMD EPYC, Intel Xeon).", "PBEsol single point without a core hole, in VASP, from a semilocal warm-up (120 atoms): 292 s on 16 vCPUs (AMD EPYC)."]}